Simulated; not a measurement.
{"formula": "SnW(PO4)2", "space_group": "C2/m", "property": "band gap and magnetic moments under pressure", "method": {"name": "r²SCAN+U (U = 3 eV on W), from cells of slightly less and more volume with the shape and atoms relaxed, at 0 K", "program": "dft", "known_error": "In our tests of r²SCAN on nine mostly stiff crystals without moments, the gap's dE/d ln V was on average 1.0 eV from the measured one and its dE/dP 7 meV per GPa, though a soft crystal's error per GPa can be many times that, and those tests say nothing of a magnet's slopes."}, "notes": ["The slopes leave out spin–orbit coupling, which can change them.", "The remaining notes are on the crystal's structure and ground state.", "The gap in r²SCAN+U may be too narrow, but a U on Mo or W can also open a gap in a crystal that is really a metal.", "The magnetic orders were compared without spin–orbit coupling, which is strong on W, and can change which is lowest.", "r²SCAN+U can choose the wrong magnetic order, or give one to a crystal that really has none."], "caution": "Some of these results are doubtful; see the notes after them.", "structure": {"cell": {"a": 8.071, "b": 5.328, "c": 7.459, "beta": 92.21}, "sites": [["Sn", "2a", 0, 0, 0], ["W", "2c", 0, 0, 0.5], ["P", "4i", 0.364, 0, 0.7217], ["O", "4i", 0.24, 0, 0.5588], ["O", "4i", 0.2903, 0, 0.9039], ["O", "8j", 0.0269, 0.2614, 0.2983]], "relaxed_in": "r²SCAN+U (U = 3 eV on W)", "starting_structure": "a calculated one from the Alexandria database"}, "values": {"gap_slope_with_pressure_meV_per_GPa": null, "gap_slope_with_log_volume_eV": null, "least_direct_gap_slope_with_log_volume_eV": null, "log_moment_slope_with_log_volume": 0.03, "hydrostatic_bulk_modulus_GPa": 57.4}, "ground_state": {"method": "r²SCAN+U", "program": "dft", "energy_above_hull_meV_per_atom": 39, "band_gap_eV": 2.01, "band_gap_with_spin_orbit_eV": 2.05, "magnetic_order": "antiferromagnetic"}, "notes_on_the_results": {"notes": ["With 2% less and more volume (steps of 0.02 in ln V), and the shape and atoms relaxed, in the same magnetic order, the pressure changes by +1.18 and −1.11 GPa, which is a bulk modulus of 57.4 GPa. Each 1% of volume changes a by 0.57%, b by 0.03% and c by 0.38%, and the angles too.", "With no strain, the r²SCAN+U gap comes out at 2.15 eV when the crystal is relaxed again, and not 2.01, so no slope is given. From the squeezed cell to the stretched one, the conduction bands begin 2.120, 2.148 and 2.165 eV above the top of the valence bands.", "The integral of the spin density's size, which is 0.17 μB per atom, changes by −0.04% when squeezed and by +0.07% when stretched, so d ln m/d ln V is 0.03.", "Its elastic constants didn't settle whether the structure is mechanically stable, and these results are for it with its symmetry kept.", "The remaining notes are on the crystal's structure and ground state.", "The lowest calculated mixture of competing phases rests on the fitted energy of W, with which that metal's compounds are usually off by 0.1 eV for each of its atoms, and seldom by over 0.3. Alloys and other metal-rich compounds of W are left out in r²SCAN+U, and one of them might lower the mixture."]}, "run_times": {"this_property": ["r²SCAN+U relaxation in a fixed cell, 11 runs (24 atoms, 128 k-points, spin-polarised): from 86 s (6 steps) to 9.7 min (16 steps) on 16 vCPUs, summing to 38 min.", "r²SCAN+U single point with band energies, 3 runs (24 atoms, 128 k-points, bands at 83 k-points, spin-polarised): 38 to 51 s each on 16 vCPUs (AMD EPYC), summing to 2.1 min.", "Together these used 11 vCPU-hours."]}}